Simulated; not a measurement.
{"formula": "Sc4Mg5Pd2", "space_group": "P2/m", "property": "electric field gradients and quadrupole couplings", "method": {"name": "r²SCAN", "program": "our DFT code", "known_error": "In our tests on 74 crystals, 83 quadrupole couplings of various elements lay typically 10% from the measured ones, and within 25% four times in five, though small ones can be far off."}, "notes": ["The gradients are for atoms at rest. Vzz is the tensor's principal value of largest size. A coupling is the size of eQVzz/h, for the isotope's tabulated quadrupole moment Q (Stone, IAEA, INDC(NDS)-0833, 2021). A site's number counts its element's sites in the structure's order.", "The gradient at Pd is what is left of large parts that cancel. In our repeats of gradients over 0.3 × 10²¹ V/m² that passed our other checks, our DFT code's and VASP's sizes differed by over a quarter at 3 of 36 sites of Pd and 12 of 55 of Pt."], "caution": "Some of these results are doubtful; see the notes after them.", "values": {"sites": {"Sc1": {"Vzz_1e21_V_per_m2": -1.08, "asymmetry": 0.52, "Vzz_axis": "along b", "isotope": "45Sc", "quadrupole_coupling_size_MHz": 5.74, "highest_NQR_line_MHz": 1.2}, "Sc2": {"Vzz_1e21_V_per_m2": 2.56, "asymmetry": 0.28, "Vzz_axis": "at 89° to its shortest bond (to Pd)", "isotope": "45Sc", "quadrupole_coupling_size_MHz": 13.6, "highest_NQR_line_MHz": 2.89}, "Mg1": {"Vzz_1e21_V_per_m2": -2.37, "asymmetry": 0.11, "isotope": "25Mg", "quadrupole_coupling_size_MHz": 11.4, "highest_NQR_line_MHz": 3.42}, "Mg2": {"Vzz_1e21_V_per_m2": -1.5, "asymmetry": 0.45, "isotope": "25Mg", "quadrupole_coupling_size_MHz": 7.24, "highest_NQR_line_MHz": 2.09}, "Mg3": {"Vzz_1e21_V_per_m2": -1.57, "asymmetry": 0.29, "isotope": "25Mg", "quadrupole_coupling_size_MHz": 7.55, "highest_NQR_line_MHz": 2.23}, "Pd": {"Vzz_1e21_V_per_m2": 9.35, "asymmetry": 0.31, "isotope": "105Pd", "quadrupole_coupling_size_MHz": 149, "highest_NQR_line_MHz": 44.0}}}, "structure": {"cell": {"a": 7.718, "b": 3.308, "c": 9.551, "beta": 92.72}, "sites": [["Sc", "2m", 0.2929, 0, 0.5542], ["Sc", "2m", 0.3309, 0, 0.1468], ["Mg", "1b", 0, 0.5, 0], ["Mg", "2n", 0.0463, 0.5, 0.3304], ["Mg", "2n", 0.3179, 0.5, 0.8488], ["Pd", "2n", 0.4292, 0.5, 0.3567]], "relaxed_in": "r²SCAN", "starting_structure": "a calculated one from the Alexandria database"}, "ground_state": {"method": "r²SCAN", "program": "our DFT code", "energy_above_hull_meV_per_atom": 51, "magnetic_order": "none"}, "notes_on_the_results": {"notes": ["At Mg1, Mg2, Mg3 and Pd, a coarser mesh of k-points may change the gradient by up to a quarter, or by 0.04 × 10²¹ V/m² where it is small."]}, "run_times": {"this_property": ["Our DFT code, r²SCAN single point with electric field gradients, 2 runs (11 atoms): 10 s (360 k-points) and 18 s (780 k-points) on 16 vCPUs (AMD EPYC)."]}}